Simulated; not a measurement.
{"formula": "Bi3Te4", "space_group": "R-3m", "property": "one free layer's structure and bands, and the energy to peel it off the crystal", "method": {"name": "r²SCAN+rVV10", "program": "dft", "known_error": "In our tests its exfoliation energies lay within the wide scatter of measurements for three crystals and 35% under the one measurement for a fourth, and of gapless layers only graphene has been compared, whose work function it put 0.3 eV too low."}, "notes": ["The layer's values leave out spin–orbit coupling.", "The shortest contact between the crystal's layers is Te–Te.", "The layer was relaxed with about 14 Å of vacuum between its images, keeping its symmetry, and wasn't tested for distortions or unstable vibrations. Its cell is converged to about 0.3% by its stress, with any steps made between relaxations in fixed cells.", "The space group and the ground state are the bulk crystal's, as are the sizes of the errors in the later notes, though their warnings about the method hold for the layer too."], "structure": {"free_layer": {"layer_group_in_its_standard_setting": "p-3m1", "cell": {"a": 4.551, "b": 4.551, "gamma": 120.0}, "columns": ["element", "x", "y", "height_Å"], "atoms": [["Bi", 0.6667, 0.3333, -3.81], ["Bi", 0.0, 0.0, 0.0], ["Bi", 0.3333, 0.6667, 3.81], ["Te", 0.0, 0.0, -5.358], ["Te", 0.3333, 0.6667, -1.763], ["Te", 0.6667, 0.3333, 1.763], ["Te", 0.0, 0.0, 5.358]], "relaxed_in": "r²SCAN+rVV10"}, "bulk_crystal": {"cell": {"a": 4.591, "c": 39.666}, "sites": [["Bi", "3a", 0, 0, 0], ["Bi", "6c", 0, 0, 0.4276], ["Te", "6c", 0, 0, 0.1332], ["Te", "6c", 0, 0, 0.2895]], "relaxed_in": "r²SCAN+rVV10", "starting_structure": "a calculated one from the Alexandria database"}}, "values": {"exfoliation_energy_meV_per_Å2": 20.7, "exfoliation_energy_meV_per_atom": 54, "layer_band_gap_eV": 0.0, "layer_states_at_fermi_level_per_eV_per_atom": 0.53, "layer_work_function_eV": 4.36, "layer_magnetic_order": "none", "layer_thickness_between_outermost_nuclei_Å": 10.72, "layer_strain_when_freed_percent": -0.9, "layer_spacing_in_the_crystal_Å": 13.22, "shortest_contact_between_layers_Å": 3.75}, "ground_state": {"method": "r²SCAN+rVV10", "program": "dft", "energy_above_hull_meV_per_atom": 68, "magnetic_order": "none"}, "run_times": {"this_property": ["r²SCAN+rVV10 single point, 6 runs (7 atoms, 720 k-points): 14 to 29 s each on 16 vCPUs (AMD EPYC), summing to 1.9 min.", "r²SCAN+rVV10 single point, 2 runs (7 atoms, 144 k-points, cell with vacuum): 11 to 12 s each on 4 vCPUs (AMD EPYC).", "r²SCAN+rVV10 relaxation in a fixed cell, 3 runs (7 atoms, 144 k-points, cell with vacuum): from 10 s (5 steps) to 15 s (7 steps) on 16 vCPUs (AMD EPYC), summing to 36 s.", "r²SCAN+rVV10 single point with band energies (7 atoms, 144 k-points, bands at 77 k-points, cell with vacuum): 16 s on 16 vCPUs (AMD EPYC).", "Together these used 45 vCPU-minutes."]}}